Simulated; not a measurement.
{"formula": "C10H12Cu2N10O2", "space_group": "P2_1/c", "property": "band gap and magnetic moments under pressure", "method": {"name": "r²SCAN+rVV10, from cells of slightly less and more volume with the shape and atoms relaxed, at 0 K", "program": "dft", "known_error": "In our tests of r²SCAN on nine mostly stiff crystals without moments, the gap's dE/d ln V was on average 1.0 eV from the measured one and its dE/dP 7 meV per GPa, though a soft crystal's error per GPa can be many times that, and those tests say nothing of a magnet's slopes."}, "notes": ["Its molecules, chains or layers are only weakly bound to one another, so the modulus, and any slope per GPa, is rough.", "The remaining notes are on the crystal's structure and ground state.", "r²SCAN binds monovalent Cu in oxides too weakly against divalent Cu and the metal, by about 0.1 eV for each Cu atom in our test against measurement. So it makes Cu₂O unstable against CuO and Cu, though the real one is stable.", "Without a U, the gap in r²SCAN+rVV10 of a compound with moments on an open d shell can be several times too narrow.", "r²SCAN+rVV10 can choose the wrong magnetic order, or give one to a crystal that really has none."], "caution": "Some of these results are doubtful; see the notes after them.", "structure": {"cell": {"a": 6.93, "b": 9.65, "c": 11.488, "beta": 113.86}, "sites": [["Cu", "4e", 0.0721, 0.1333, 0.2163], ["C", "4e", 0.0924, 0.0359, 0.9946], ["C", "4e", 0.1711, 0.672, 0.1127], ["C", "4e", 0.2538, 0.5959, 0.9496], ["C", "4e", 0.3311, 0.1605, 0.6737], ["C", "4e", 0.3541, 0.2156, 0.0986], ["O", "4e", 0.1389, 0.006, 0.9011], ["N", "4e", 0.0928, 0.6737, 0.1856], ["N", "4e", 0.1825, 0.1232, 0.0866], ["N", "4e", 0.2507, 0.5255, 0.8661], ["N", "4e", 0.2856, 0.212, 0.7808], ["N", "4e", 0.273, 0.682, 0.0408], ["H", "4e", 0.2362, 0.1334, 0.8223], ["H", "4e", 0.1952, 0.0992, 0.6129], ["H", "4e", 0.3445, 0.2497, 0.0059], ["H", "4e", 0.4203, 0.2473, 0.3485], ["H", "4e", 0.4714, 0.0946, 0.7055], ["H", "4e", 0.5069, 0.1642, 0.148]], "relaxed_in": "r²SCAN+rVV10", "starting_structure": "a measured one from the Crystallography Open Database"}, "values": {"gap_slope_with_pressure_meV_per_GPa": 3.0, "gap_slope_with_log_volume_eV": -0.05, "least_direct_gap_slope_with_log_volume_eV": 0.01, "log_moment_slope_with_log_volume": 0.0, "hydrostatic_bulk_modulus_GPa": 15.8}, "ground_state": {"method": "r²SCAN+rVV10", "program": "dft", "energy_above_hull_meV_per_atom": 234, "band_gap_eV": 1.82, "magnetic_order": "antiferromagnetic"}, "notes_on_the_results": {"notes": ["With 2% less and more volume (steps of 0.02 in ln V), and the shape and atoms relaxed, in the same magnetic order, the pressure changes by +0.34 and −0.29 GPa, which is a bulk modulus of 15.8 GPa. Each 1% of volume changes a by 0.26%, b by 0.41% and c by 0.17%, and the angles too.", "The r²SCAN+rVV10 gap changes by +1 meV when squeezed and by −1 meV when stretched, so dE/d ln V is −0.05 eV and dE/dP is 3.0 meV per GPa.", "The least direct gap changes by −1 meV when squeezed and by 0 meV when stretched, so its dE/d ln V is 0.01 eV and its dE/dP is −0.7 meV per GPa.", "The integral of the spin density's size, which is 0.06 μB per atom, changes by +0.01% when squeezed and by −0.01% when stretched, so d ln m/d ln V is 0.00.", "A slope of under 1 eV in the volume is within the method's error, so even its sign is unsure.", "The remaining notes are on the crystal's structure and ground state.", "Its volume ends 6% smaller than in the measured structure from which it began. The calculation leaves out thermal and zero-point expansion."]}, "run_times": {"this_property": ["r²SCAN+rVV10 relaxation in a fixed cell, 7 runs (72 atoms, 60 k-points, spin-polarised): from 82 s (1 step) to 6.3 min (9 steps) on 16 vCPUs (Intel Xeon), summing to 28 min.", "r²SCAN+rVV10 single point with band energies, 3 runs (72 atoms, 60 k-points, spin-polarised): from 1.9 min (bands at 23 k-points) to 4.1 min (bands at 57 k-points) on 16 vCPUs (Intel Xeon), summing to 9.3 min.", "Together these used 10 vCPU-hours."]}}